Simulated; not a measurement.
{"formula": "CoSb2O4", "space_group": "P4_2/m", "property": "Raman spectrum", "method": {"name": "harmonic modes at Γ, from force constants by displacements in r²SCAN+U", "program": "The DFT code, with our own scripts for the modes and their symmetries", "known_error": "In our tests on 11 magnets with a gap, ten of them with a U, half of 62 measured Raman lines were met within 1.2%, and nine in ten within 3.8%."}, "notes": ["Only a few kinds of bond are examined in naming a mode's motion, so it may also stretch others.", "Scattering by magnons is left out.", "The values leave out spin–orbit coupling.", "The remaining notes are on the crystal's structure and ground state.", "In our tests on oxides, the gap in r²SCAN with a U missed measured ones by 0.5 eV on average, and was about as often too wide as too narrow.", "r²SCAN+U can choose the wrong magnetic order, or give one to a crystal that really has none.", "With a U, an order of the d orbitals can distort a crystal far more than it really does."], "values": {"lines_allowed_by_symmetry": 33, "strongest_line_cm-1": null, "strongest_line_percent_of_area": null, "strongest_line_efficiency_1e-9_per_cm_per_sr": null, "total_efficiency_1e-9_per_cm_per_sr": null, "lines": [{"frequency_cm-1": 52, "symmetry": "Eg", "kinetic_energy_and_motion": "Sb 87%"}, {"frequency_cm-1": 59, "symmetry": "Bg", "kinetic_energy_and_motion": "Sb 79%, O 20%"}, {"frequency_cm-1": 81, "symmetry": "Ag", "kinetic_energy_and_motion": "Sb 83%"}, {"frequency_cm-1": 97, "symmetry": "Ag", "kinetic_energy_and_motion": "Sb 82%, O 18%"}, {"frequency_cm-1": 111, "symmetry": "Ag", "kinetic_energy_and_motion": "Sb 88%"}, {"frequency_cm-1": 117, "symmetry": "Eg", "kinetic_energy_and_motion": "O 77%"}, {"frequency_cm-1": 124, "symmetry": "Bg", "kinetic_energy_and_motion": "Sb 92%"}, {"frequency_cm-1": 126, "symmetry": "Bg", "kinetic_energy_and_motion": "Sb 87%"}, {"frequency_cm-1": 140, "symmetry": "Eg", "kinetic_energy_and_motion": "Co 46%, Sb 33%, O 22%"}, {"frequency_cm-1": 163, "symmetry": "Ag", "kinetic_energy_and_motion": "Sb 69%, O 31%"}, {"frequency_cm-1": 177, "symmetry": "Bg", "kinetic_energy_and_motion": "Sb 84%, O 16%"}, {"frequency_cm-1": 189, "symmetry": "Eg", "kinetic_energy_and_motion": "Co 84%"}, {"frequency_cm-1": 194, "symmetry": "Ag", "kinetic_energy_and_motion": "O 71%, Co 22%"}, {"frequency_cm-1": 227, "symmetry": "Eg", "kinetic_energy_and_motion": "Co 50%, Sb 45%"}, {"frequency_cm-1": 227, "symmetry": "Bg", "kinetic_energy_and_motion": "Co 54%, O 45%"}, {"frequency_cm-1": 250, "symmetry": "Bg", "kinetic_energy_and_motion": "O 82%"}, {"frequency_cm-1": 292, "symmetry": "Ag", "kinetic_energy_and_motion": "Co 58%, O 32%"}, {"frequency_cm-1": 297, "symmetry": "Eg", "kinetic_energy_and_motion": "O 97%; stretches Co–O"}, {"frequency_cm-1": 301, "symmetry": "Ag", "kinetic_energy_and_motion": "O 73%, Sb 24%"}, {"frequency_cm-1": 344, "symmetry": "Bg", "kinetic_energy_and_motion": "O 58%, Co 33%; stretches Co–O"}, {"frequency_cm-1": 362, "symmetry": "Bg", "kinetic_energy_and_motion": "O 84%, Sb 15%"}, {"frequency_cm-1": 388, "symmetry": "Ag", "kinetic_energy_and_motion": "O 81%"}, {"frequency_cm-1": 403, "symmetry": "Eg", "kinetic_energy_and_motion": "O 88%; stretches Co–O"}, {"frequency_cm-1": 457, "symmetry": "Ag", "kinetic_energy_and_motion": "O 89%; stretches Co–O and Sb–O"}, {"frequency_cm-1": 474, "symmetry": "Eg", "kinetic_energy_and_motion": "O 96%; stretches Co–O"}, {"frequency_cm-1": 521, "symmetry": "Bg", "kinetic_energy_and_motion": "O 92%; stretches Co–O and Sb–O"}, {"frequency_cm-1": 565, "symmetry": "Eg", "kinetic_energy_and_motion": "O 93%; stretches Sb–O"}, {"frequency_cm-1": 593, "symmetry": "Ag", "kinetic_energy_and_motion": "O 92%; stretches Sb–O"}, {"frequency_cm-1": 620, "symmetry": "Bg", "kinetic_energy_and_motion": "O 95%; stretches Sb–O"}, {"frequency_cm-1": 668, "symmetry": "Ag", "kinetic_energy_and_motion": "O 95%; stretches Sb–O and Co–O"}, {"frequency_cm-1": 688, "symmetry": "Bg", "kinetic_energy_and_motion": "O 94%; stretches Sb–O"}, {"frequency_cm-1": 711, "symmetry": "Bg", "kinetic_energy_and_motion": "O 92%; stretches Sb–O"}, {"frequency_cm-1": 734, "symmetry": "Ag", "kinetic_energy_and_motion": "O 93%; stretches Sb–O"}], "optical_modes_by_where_symmetry_allows_them": {"Raman": "12Ag + 12Bg + 9Eg", "infrared": "7Au + 12Eu", "neither Raman nor infrared": "8Bu"}}, "structure": {"cell": {"a": 8.542, "c": 5.962}, "sites": [["Co", "4i", 0, 0.5, 0.246], ["Sb", "4j", 0.165, 0.1722, 0], ["Sb", "4j", 0.3348, 0.6784, 0], ["O", "4j", 0.1384, 0.3985, 0], ["O", "4j", 0.3616, 0.904, 0], ["O", "8k", 0.1771, 0.6799, 0.2483]], "relaxed_in": "r²SCAN+U (U = 2.3 eV on Co)", "starting_structure": "a calculated one from the Materials Project"}, "ground_state": {"method": "r²SCAN+U", "program": "dft", "energy_above_hull_meV_per_atom": 0, "magnetic_order": "antiferromagnetic"}, "notes_on_the_results": {"notes": ["The lines' areas aren't calculated. The DFT code gives a magnet's only in a GGA, and in PBEsol without a U this one has no gap, or almost none.", "A separate calculation of its harmonic spectrum, by frozen waves, found no imaginary mode at its own wavevectors.", "The remaining notes are on the crystal's structure and ground state.", "The crystal's structure is within 0.1 Å of space group P4_2/mbc.", "The crystal's relaxation began in space group P4_2/mbc with 28 atoms in the primitive cell, and didn't keep that symmetry."]}, "run_times": {"this_property": ["r²SCAN+U finite-difference Γ-point phonons with their ground state (28 atoms, 54 k-points, spin-polarised): 93 min on 16 vCPUs (AMD EPYC).", "PBEsol single point (28 atoms, 24 k-points, spin-polarised): 42 s on 4 vCPUs (AMD EPYC).", "Together these used 25 vCPU-hours."]}}